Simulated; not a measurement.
{"formula": "V2B3", "space_group": "Cmcm", "property": "surface energy and work function", "of": {"face": "(1 1 0)", "termination": "V, with V at 0.40 Å and B at 0.78 Å beneath it as cut"}, "method": {"name": "r²SCAN on a slab", "program": "dft", "known_error": "In our r²SCAN tests, work functions were 0.2 eV too low on average and up to 0.7 (37 faces of 16 crystals), and five elements' mean surface energies within 21% of measurement; compounds' are untested."}, "notes": ["The surface stress is rough: in our test on one face of a metal, it went from 0.8 to 1.9 N/m with the mesh and the thickness.", "The cut breaks 65.2 V–B (2.20 to 2.35 Å) and 29.0 V–V (2.68 to 3.02 Å) bonds per nm², for the two new faces together.", "The slab is bare and stoichiometric. A learned potential (PET-OMat) chose its cut and starting positions, from which r²SCAN relaxed it. A reconstruction may have been missed, and no other thickness was tried."], "structure": {"cell": {"a": 3.022, "b": 18.337, "c": 2.97}, "sites": [["V", "4c", 0, 0.0706, 0.25], ["V", "4c", 0, 0.7949, 0.25], ["B", "4c", 0, 0.3823, 0.25], ["B", "4c", 0, 0.4764, 0.25], ["B", "4c", 0, 0.669, 0.25]], "relaxed_in": "r²SCAN", "starting_structure": "a measured one from the Crystallography Open Database", "slab": {"atoms": 40, "thickness_A": 11.9, "surface_cell": {"a": 2.97, "b": 9.29, "gamma": 90.0}}}, "values": {"surface_energy_J_per_m2": 4.04, "work_function_eV": 4.31, "tensile_surface_stress_averaged_over_directions_N_per_m": 2.0, "outer_atoms_move_out_from_slab_middle_A": {"V": -0.19}}, "ground_state": {"method": "r²SCAN", "program": "dft", "energy_above_hull_meV_per_atom": 0, "magnetic_order": "none"}, "run_times": {"this_property": ["The learned potential PET-OMat, first guess at the structure, which DFT may not use (10 atoms): 11 s on 4 vCPUs (Intel Xeon).", "The learned potential PET-OMat, screening and relaxations of candidate slabs, 3 runs (at most 112 atoms): from 34 s (1 face) to 3.0 min (14 faces) on 16 vCPUs (AMD EPYC), summing to 4.7 min.", "r²SCAN relaxation in a fixed cell, 3 runs (cell with vacuum): from 32 s (20 atoms, 156 k-points, 4 steps) to 4.3 min (60 atoms, 36 k-points, 5 steps) on 16 vCPUs, summing to 7.4 min.", "r²SCAN single point, 6 runs: from 11 s (10 atoms, 2,736 k-points) to 85 s (60 atoms, 78 k-points, cell with vacuum) on 16 vCPUs (AMD EPYC), summing to 3.4 min.", "Together these used 4.2 vCPU-hours.", "These runs were for 3 cuts of its faces together."]}}